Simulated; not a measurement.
{"formula": "SrPbCl4", "space_group": "I4_1/amd", "property": "orbital make-up of the electronic states", "method": {"name": "r²SCAN+rVV10, with Löwdin's projections of the states", "program": "our DFT code", "known_error": "In our tests on 61 crystals, our DFT code and VASP agreed within 0.05 eV on a centre and 1 point on a share nine times in ten, but another choice of orbitals often changes a share by 10 to 60% of itself, and typically moves a centre by 0.1 eV, or by 0.3 for an early metal's d and 0.7 for a metal's p."}, "notes": ["Our DFT code projects the states on free atoms' orbitals, made orthogonal by Löwdin's method, and our own script averages over energy, so counts and shares are approximate.", "A shell's centre is the mean energy of the middle 80% of its filled states, over all its element's atoms, and its marks are the means around their 10% and 90% points. Its count includes its share of the bonds, so a formally empty shell has one too.", "Energies are from the valence-band top, and states are counted down to −17 eV. A shell may have gaps between its marks, so its centre is a mean and needn't be a level. Weight in a distant band can pull a mark far out, and the centre too.", "The shares of the highest filled and the lowest empty state are means over any states that are degenerate with them. Those within 0.3 eV can differ, since a flatter band nearby can outweigh that state.", "The rest of the states lies in shells that aren't named, such as most elements' outer s, or in no orbital, as between the atoms. Most metals' empty p shells aren't projected on, so their neighbours' counts and shares take in part of that weight.", "The empty d shell of Sr is projected on for the shares, and not for the counts.", "The d shell of Sr is wide enough to take in part of the neighbours' states, so its weight in the filled states can be too high.", "These states are calculated without spin–orbit coupling, which would split Pb 6p.", "The remaining notes are on the crystal's structure and ground state.", "Without spin–orbit coupling, the gap in r²SCAN+rVV10 of a halide of Tl or Pb is typically about 10% too narrow.", "With spin–orbit coupling a gap in r²SCAN+rVV10 is usually too narrow, so it needn't be nearer the real one than the gap without."], "values": {"filled_shells": {"Pb 6s": {"electrons_per_atom": 2.0, "centre_eV": -5.65, "lower_mark_eV": -6.9, "upper_mark_eV": -0.4}, "Pb 6p": {"electrons_per_atom": 1.2, "centre_eV": null, "lower_mark_eV": null, "upper_mark_eV": -1.5}, "Cl 3p": {"electrons_per_atom": 5.6, "centre_eV": -1.49, "lower_mark_eV": -2.7, "upper_mark_eV": -0.4}}, "shares_within_0.3_eV_of_the_valence_band_top_percent": {"Cl 3p": 83, "Pb 6s": 15, "Sr 4d": 1, "the rest": 1}, "shares_within_0.3_eV_of_the_conduction_band_bottom_percent": {"Pb 6p": 71, "Cl 3p": 8, "Sr 4d": 8, "the rest": 14}, "shares_of_the_highest_filled_state_percent": {"Cl 3p": 82, "Pb 6s": 18}, "shares_of_the_lowest_empty_state_percent": {"Pb 6p": 71, "Sr 4d": 9, "Cl 3p": 6, "the rest": 14}}, "structure": {"origin_choice": 2, "cell": {"a": 6.954, "c": 13.906}, "sites": [["Sr", "4a", 0, 0.75, 0.125], ["Pb", "4b", 0, 0.25, 0.375], ["Cl", "16f", 0.2495, 0, 0]], "relaxed_in": "r²SCAN+rVV10", "starting_structure": "a calculated one from the Alexandria database"}, "ground_state": {"method": "r²SCAN+rVV10", "program": "our DFT code", "energy_above_hull_meV_per_atom": 20, "magnetic_order": "none"}, "notes_on_the_results": {"notes": ["Part of Pb 6p lies far down, among the s bands, which pull its lower mark down to −13.7 eV, and can pull its centre too, which comes out at −4.22 eV, so neither is given as a value."]}, "run_times": {"this_property": ["Our DFT code, r²SCAN+rVV10 single point with density of states, 2 runs (12 atoms, 4×4×4 k-mesh, 9×9×9 k-mesh for the density of states): 20 to 30 s each on 16 vCPUs (Intel Xeon).", "Of these, the runs added for the analysis of the shells (methods run: r²SCAN+rVV10) used 5.3 vCPU-minutes.", "Of these, the runs added for the analysis of the band edges (methods run: r²SCAN+rVV10) used 8.0 vCPU-minutes.", "A calculation may also rest on runs that weren't added for it."]}}